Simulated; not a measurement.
{"formula": "Sb6O7(SO4)2", "space_group": "Ccc2", "property": "spin–orbit splittings at the band edges", "method": {"name": "r²SCAN with spin–orbit coupling", "program": "dft", "known_error": "In our tests on 11 semiconductors with no atom heavier than tellurium, r²SCAN's split-off energies were typically 5% under the measured ones (in Carrier and Wei, arXiv:cond-mat/0403409), while its gaps are usually too narrow, and its spin splittings have had only one test against measurement (Sakano et al., arXiv:1205.3005)."}, "notes": ["The bands, and so the gap, were made self-consistent with spin–orbit coupling, with no atom moved.", "Coordinates of k are in the reciprocal axes of the conventional cell.", "The remaining notes are on the crystal's structure and ground state.", "The gap in r²SCAN is typically 20 to 30% too narrow, by our tests."], "values": {"r²SCAN_gap_without_the_coupling_eV": 3.84, "r²SCAN_gap_with_the_coupling_eV": 3.78, "valence_top_at": "zone-boundary point k = (0, 1, 0)", "conduction_bottom_at": "Γ", "valence_spin_splitting_meV": 0, "valence_spin_splitting_coefficient_α_eV_Å": "under 0.05", "conduction_spin_splitting_meV": 0, "conduction_spin_splitting_coefficient_α_eV_Å": 0.05}, "structure": {"cell": {"a": 12.192, "b": 18.908, "c": 5.911}, "sites": [["Sb", "8d", 0.0905, 0.2084, 0], ["Sb", "8d", 0.1081, 0.0663, 0.366], ["Sb", "8d", 0.1901, 0.4343, 0.9782], ["O", "4a", 0, 0, 0.225], ["O", "8d", 0.0075, 0.1656, 0.2669], ["O", "8d", 0.0566, 0.2863, 0.5877], ["O", "8d", 0.077, 0.414, 0.5368], ["O", "8d", 0.1531, 0.1025, 0.046], ["O", "8d", 0.1906, 0.332, 0.3209], ["O", "8d", 0.2175, 0.3463, 0.7245], ["O", "8d", 0.24, 0.0012, 0.2562], ["S", "8d", 0.1328, 0.3458, 0.5343]], "relaxed_in": "r²SCAN", "starting_structure": "a measured one from the Crystallography Open Database"}, "ground_state": {"method": "r²SCAN", "program": "dft", "energy_above_hull_meV_per_atom": 0, "magnetic_order": "none"}, "notes_on_the_results": {"notes": ["Without the coupling, neither edge is a threefold level that lies clear of the other bands, so no split-off energy is given.", "Spins at the valence edge: the band's two branches lie within 1 meV of each other. Near the zone-boundary point k = (0, 1, 0) they have no splitting that is linear in k, or one with a coefficient under 0.05 eV Å. The fit gives about 0.009, which is too small to be resolved here.", "Spins at the conduction edge: the band's two branches lie within 1 meV of each other. Near Γ they part by 2αk, with a linear coefficient α of 0.05 eV Å along [0 1 0] and next to nothing across it. The spins keep mostly to one axis, along [1 0 0]. Their component along it makes up 96% of their squared length, with each direction of k weighted by its splitting squared. Rashba's pattern makes up 30% of the spins' squared length, with the same weights."]}, "run_times": {"this_property": ["r²SCAN+SOC single point with band energies (46 atoms, 16 k-points, with a search for the band edges over many further k-points): 5.4 min on 16 vCPUs (AMD EPYC)."]}}